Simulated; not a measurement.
{"formula": "LaAs3S6", "space_group": "P2_1/m", "property": "orbital make-up of the electronic states", "method": {"name": "r²SCAN+rVV10, with Löwdin's projections of the states", "program": "our DFT code", "known_error": "In our tests on 61 crystals, our DFT code and VASP agreed within 0.05 eV on a centre and 1 point on a share nine times in ten, but another choice of orbitals often changes a share by 10 to 60% of itself, and typically moves a centre by 0.1 eV, or by 0.3 for an early metal's d and 0.7 for a metal's p."}, "notes": ["Our DFT code projects the states on free atoms' orbitals, made orthogonal by Löwdin's method, and our own script averages over energy, so counts and shares are approximate.", "A shell's centre is the mean energy of the middle 80% of its filled states, over all its element's atoms, and its marks are the means around their 10% and 90% points. Its count includes its share of the bonds, so a formally empty shell has one too.", "Energies are from the valence-band top, and states are counted down to −12 eV, or −17 for La 5d, As 4s, As 4p and S 3p. A shell may have gaps between its marks, so its centre is a mean and needn't be a level. Weight in a distant band can pull a mark far out, and the centre too.", "The shares of the highest filled and the lowest empty state are means over any states that are degenerate with them. Those within 0.3 eV can differ, since a flatter band nearby can outweigh that state.", "The rest of the states lies in shells that aren't named, such as most elements' outer s, or in no orbital, as between the atoms. Most metals' empty p shells aren't projected on, so their neighbours' counts and shares take in part of that weight.", "The d shell of La is wide enough to take in part of the neighbours' states, so its weight in the filled states can be too high.", "The f shell of La is empty in the free atom, so its count is mixed in from other states, and its weight in the filled states depends much on the projection."], "caution": "The crystal's structure or ground state is in some doubt; see the notes after the results.", "values": {"filled_shells": {"La 5d": {"electrons_per_atom": 1.9, "centre_eV": null, "lower_mark_eV": null, "upper_mark_eV": -1.1}, "La 4f": {"electrons_per_atom": 0.2, "centre_eV": -1.69, "lower_mark_eV": -4.1, "upper_mark_eV": -0.6}, "As 4s": {"electrons_per_atom": 1.9, "centre_eV": -10.12, "lower_mark_eV": -14.7, "upper_mark_eV": -1.7}, "As 4p": {"electrons_per_atom": 2.6, "centre_eV": null, "lower_mark_eV": null, "upper_mark_eV": -1.9}, "S 3p": {"electrons_per_atom": 4.5, "centre_eV": -2.68, "lower_mark_eV": -6.1, "upper_mark_eV": -0.9}}, "shares_within_0.3_eV_of_the_valence_band_top_percent": {"S 3p": 74, "As 4s": 13, "As 4p": 7, "La 5d": 2, "La 4f": 1, "the rest": 3}, "shares_within_0.3_eV_of_the_conduction_band_bottom_percent": {"As 4p": 51, "S 3p": 19, "La 5d": 10, "As 4s": 3, "La 4f": 1, "the rest": 17}, "shares_of_the_highest_filled_state_percent": {"S 3p": 76, "As 4s": 11, "As 4p": 8, "La 4f": 1, "La 5d": 1, "the rest": 3}, "shares_of_the_lowest_empty_state_percent": {"As 4p": 56, "S 3p": 16, "La 5d": 6, "As 4s": 2, "the rest": 19}}, "structure": {"cell": {"a": 11.484, "b": 3.702, "c": 11.493, "beta": 107.48}, "sites": [["La", "2e", 0.1899, 0.25, 0.037], ["As", "2e", 0.3384, 0.25, 0.4563], ["As", "2e", 0.6128, 0.25, 0.1423], ["As", "2e", 0.9381, 0.25, 0.6994], ["S", "2e", 0.1354, 0.25, 0.4564], ["S", "2e", 0.2494, 0.25, 0.7958], ["S", "2e", 0.597, 0.25, 0.4084], ["S", "2e", 0.6069, 0.25, 0.9422], ["S", "2e", 0.764, 0.25, 0.751], ["S", "2e", 0.9744, 0.25, 0.1248]], "relaxed_in": "r²SCAN+rVV10", "starting_structure": "a calculated one from the Open Quantum Materials Database"}, "ground_state": {"method": "r²SCAN+rVV10", "program": "our DFT code", "energy_above_hull_meV_per_atom": 79, "magnetic_order": "none"}, "notes_on_the_results": {"notes": ["Part of La 5d lies far down, among the s bands, which pull its lower mark down to −12.8 eV, and can pull its centre too, which comes out at −3.98 eV, so neither is given as a value.", "Part of As 4p lies far down, among the s bands, which pull its lower mark down to −12.3 eV, and can pull its centre too, which comes out at −4.82 eV, so neither is given as a value.", "The remaining notes are on the crystal's structure and ground state.", "At its size, the gap in r²SCAN+rVV10 is typically 20 to 40% too narrow, by our tests, and can be under half the real one."]}, "run_times": {"this_property": ["Our DFT code, r²SCAN+rVV10 single point with density of states (20 atoms, 72 k-points, 375-point k-mesh for the density of states): 60 s on 16 vCPUs (AMD EPYC)."]}}